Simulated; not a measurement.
{"formula": "LiCa2C3H", "space_group": "P4/mbm", "property": "band gap", "method": {"name": "HSE06, without phonons or spin–orbit coupling, but for the values that name the coupling", "program": "dft", "known_error": "In our tests on 150 semiconductors to which it gave 1 to 4 eV, HSE06 missed the measured gap by 0.3 eV on average, and was up to about 1 eV too narrow in ionic ones."}, "notes": ["HSE06's band edges were sought on its k-mesh, at points where the ground state's bands lie at or near their edges, and where its own levels pointed to a narrower gap. So a place that symmetry doesn't fix is usually taken from those bands, and is only rough.", "Coordinates of k are in the reciprocal axes of the conventional cell."], "structure": {"cell": {"a": 6.792, "c": 3.75}, "sites": [["Li", "2a", 0, 0, 0], ["Ca", "4h", 0.1815, 0.6815, 0.5], ["C", "2d", 0, 0.5, 0], ["C", "4g", 0.3624, 0.8624, 0], ["H", "2b", 0, 0, 0.5]], "relaxed_in": "r²SCAN", "starting_structure": "a measured one from the Crystallography Open Database"}, "values": {"band_gap_eV": 1.99, "gap_type": "indirect", "valence_top_at": "Z", "conduction_bottom_at": "near k = (0.07, 0.07, 0)", "least_direct_gap_eV": 2.35, "least_direct_gap_at": "Γ", "band_gap_with_spin_orbit_eV": 1.99}, "ground_state": {"method": "r²SCAN", "program": "dft", "energy_above_hull_meV_per_atom": 0, "band_gap_eV": 1.56, "magnetic_order": "none"}, "notes_on_the_results": {"notes": ["Spin–orbit coupling doesn't change the gap in r²SCAN on this structure, and so is taken not to change HSE06's."]}, "run_times": {"this_property": ["HSE06 single point with band energies (14 atoms, 54 k-points, bands at 5 k-points): 15 s on 16 vCPUs (AMD EPYC).", "r²SCAN+SOC single point with band energies (14 atoms, 48 k-points, with a search for the band edges over many further k-points): 7 s on 16 vCPUs (AMD EPYC).", "Together these used 5.9 vCPU-minutes.", "Of these, the runs added for a study of the band edges with spin–orbit coupling (methods run: r²SCAN+SOC) used 1.9 vCPU-minutes.", "A calculation may also rest on runs that weren't added for it."]}}